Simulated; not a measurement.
{"material": "amorphous Si₆₆Al₂₂La₁₂ oxide", "family": "silicate glasses and oxynitrides", "design": {"base": "Si", "second": "La", "second_percent": 12, "third": "Al", "third_percent": 22, "fourth": null, "fourth_percent": 0, "nitrogen": 0}, "nominal_atomic_percent": {"Al": 7.77, "La": 4.24, "O": 64.66, "Si": 23.32}, "method": "One cell of this glass, which learned potentials quenched from the melt and DFT then relaxed. One cell's values scatter about the glass's. Springs kept the hot anions from pairing. So fast a quench leaves more disorder than a real glass has, and the composition may really crystallise or unmix. VASP then calculated the cells in r²SCAN+rVV10 at one k-point, without spin. A cell counts as relaxed if no force is over 0.15 eV/Å. A learned potential proposes how the ions follow a strain or a field, and directions in which it slides are pinned. That can leave one cell's modulus a fifth too high. The moduli are Voigt's averages, an upper bound. Neighbours are counted within 1.32 times the cation's usual distance to its three nearest anions, and their means are over the cations. The mean bond length averages each kind of bond's median. The formation energy is from the elements' crystals and molecules, whose runs had their own cutoff and k-meshes, with no correction. The electrons' responses are plain r²SCAN's. The spectrum is of independent electrons on a finer mesh, with the empty bands raised by HSE06's shift. Tauc's line is fitted where α is 30,000 to 200,000 per cm, and no gap is given where it ends well below the cells' lowest transitions. The index is at 633 nm, from ε∞ in a finite field, with that spectrum's dispersion.", "check_against_measurements": {"summary": "Against measurements on dense films and bulk glasses of oxides and oxynitrides, this method's mean error, and its root-mean-square error in a change, were: density 1% low and 5% (45 cases); Young's modulus 18% low and 21% (29 cases); index 1% high and 3% (34 cases); dielectric constant κ 3% low and 37% (76 cases); Tauc gap 13% low and 23% (31 cases, and 1 with no value). Over amorphous materials of all sorts, they were 1% high and 2% for 50 bond lengths, and 1% high and 13% for 53 coordination numbers. No formation energy or thermal conductivity was compared.", "properties": {"density": {"bar": "met", "least_change_taken_as_resolved": "12%"}, "Young's modulus": {"bar": "missed, with an error in a change of 21% (23% among films), against a bar of 11% and 64% for predicting no change", "least_change_taken_as_resolved": "26%"}, "refractive index": {"bar": "missed, with an error in a change of 4.1% among films, against a bar of 3.5% and 19% for predicting no change", "least_change_taken_as_resolved": "7%"}, "dielectric constant κ": {"bar": "missed, with an error in a change of 37% (45% among films), against a bar of 15% and 90% for predicting no change", "least_change_taken_as_resolved": "57%"}, "Tauc gap": {"bar": "missed, with an error in a change of 23%, against a bar of 9% and 39% for predicting no change", "least_change_taken_as_resolved": "26%"}, "mean bond length": {"bar": "missed, with an error in a change of 2.7% among films, against a bar of 2% and 22% for predicting no change", "least_change_taken_as_resolved": "4%"}, "mean coordination number": {"bar": "missed, with an error in a change of 13% (15% among films), against a bar of 10% and 69% for predicting no change", "least_change_taken_as_resolved": "17%"}}}, "atoms_in_the_cell": {"Al": 8, "La": 4, "O": 64, "Si": 23}, "density_g_per_cm3": 3.054, "youngs_modulus_gpa": 76.223, "mean_coordination": 4.371, "mean_bond_length_angstrom": 1.845, "formation_energy_ev_per_atom": -3.117, "bulk_modulus_gpa": 44.481, "shear_modulus_gpa": 31.383, "failures": [], "structure_from_the_learned_potential": {"cubic_cell_side_angstrom": 10.992, "positions_angstrom": {"Al": [[10.306, 0.734, 2.61], [2.799, 2.38, 6.683], [10.585, 7.956, 10.974], [7.514, 3.037, 9.679], [10.286, 4.458, 4.869], [1.71, 3.09, 9.635], [5.132, 5.139, 2.718], [4.17, 5.005, 5.77]], "La": [[1.143, 5.13, 1.489], [7.776, 10.963, 0.375], [7.136, 3.771, 5.648], [4.082, 0.062, 8.654]], "O": [[3.561, 7.678, 4.154], [4.216, 3.578, 6.928], [2.093, 2.679, 2.481], [3.041, 6.93, 8.504], [4.496, 9.944, 4.787], [2.787, 3.873, 10.846], [10.288, 9.709, 5.753], [5.992, 1.166, 5.18], [5.936, 10.047, 10.207], [7.758, 6.443, 0.539], [1.92, 9.165, 5.511], [8.945, 3.429, 4.174], [2.171, 2.789, 5.162], [9.246, 1.976, 1.906], [1.2, 6.633, 3.157], [10.14, 8.289, 1.62], [4.606, 2.582, 1.799], [4.09, 8.488, 6.792], [2.853, 0.748, 0.901], [6.017, 10.859, 7.494], [5.3, 4.504, 4.481], [2.209, 2.118, 8.267], [6.462, 0.723, 1.971], [3.627, 0.875, 6.287], [5.08, 6.056, 6.828], [0.312, 0.089, 1.358], [1.327, 10.764, 9.916], [8.153, 1.327, 6.676], [0.817, 2.16, 10.8], [5.185, 4.847, 0.949], [4.693, 4.782, 9.341], [5.552, 7.77, 0.581], [10.278, 0.375, 8.216], [10.286, 6.181, 0.011], [3.643, 8.837, 10.154], [0.092, 7.294, 6.294], [1.233, 7.834, 10.452], [0.836, 9.317, 7.871], [8.583, 7.889, 6.65], [7.007, 3.324, 2.546], [8.205, 1.42, 9.35], [9.107, 10.476, 2.734], [2.642, 5.612, 5.313], [3.385, 5.439, 2.781], [9.549, 3.022, 7.934], [3.204, 6.32, 0.025], [0.242, 1.403, 3.914], [9.277, 4.616, 1.779], [7.567, 8.668, 1.854], [5.559, 7.722, 8.872], [9.681, 5.718, 7.945], [6.297, 6.453, 2.794], [6.69, 2.4, 0.084], [8.943, 8.225, 4.069], [3.715, 0.999, 3.565], [7.634, 10.064, 5.487], [6.661, 3.56, 8.129], [10.025, 9.327, 9.946], [0.672, 4.333, 9.018], [0.123, 4.187, 6.359], [9.078, 5.622, 5.43], [8.547, 4.281, 10.234], [4.746, 2.115, 9.108], [0.423, 4.054, 3.614]], "Si": [[4.046, 4.909, 10.834], [9.035, 8.876, 2.592], [1.237, 2.655, 3.892], [8.665, 3.31, 2.556], [6.919, 0.277, 6.281], [8.922, 5.368, 0.325], [5.04, 3.504, 8.413], [3.5, 8.79, 5.305], [8.833, 9.011, 5.48], [3.332, 1.68, 2.152], [6.767, 7.266, 1.513], [4.45, 0.546, 4.921], [2.601, 6.372, 3.881], [6.166, 2.241, 1.588], [10.571, 4.32, 7.871], [0.077, 10.174, 9.025], [5.284, 8.591, 10.233], [1.295, 0.71, 0.288], [4.481, 7.223, 7.751], [9.612, 6.632, 6.61], [9.117, 1.467, 8.025], [0.567, 8.863, 6.333], [2.693, 7.487, 9.998]]}}, "structure_relaxed_by_dft": {"cubic_cell_side_angstrom": 10.99, "positions_angstrom": {"Al": [[10.3, 0.732, 2.623], [2.795, 2.37, 6.68], [10.587, 7.958, 10.969], [7.529, 3.036, 9.677], [10.281, 4.457, 4.876], [1.706, 3.084, 9.635], [5.126, 5.125, 2.721], [4.149, 4.985, 5.774]], "La": [[1.146, 5.113, 1.491], [7.769, 10.964, 0.388], [7.116, 3.764, 5.652], [4.07, 0.048, 8.648]], "O": [[3.562, 7.671, 4.144], [4.213, 3.563, 6.934], [2.085, 2.674, 2.479], [3.037, 6.927, 8.493], [4.515, 9.941, 4.773], [2.787, 3.858, 10.849], [10.3, 9.72, 5.735], [5.995, 1.171, 5.178], [5.938, 10.039, 10.212], [7.75, 6.44, 0.54], [1.935, 9.186, 5.492], [8.933, 3.44, 4.189], [2.194, 2.803, 5.153], [9.24, 1.98, 1.928], [1.199, 6.626, 3.146], [10.132, 8.296, 1.61], [4.6, 2.594, 1.797], [4.093, 8.486, 6.782], [2.849, 0.746, 0.899], [6.01, 10.846, 7.48], [5.284, 4.485, 4.483], [2.202, 2.117, 8.264], [6.455, 0.74, 1.979], [3.627, 0.869, 6.279], [5.066, 6.041, 6.821], [0.301, 0.092, 1.361], [1.332, 10.764, 9.916], [8.151, 1.328, 6.684], [0.807, 2.16, 10.801], [5.18, 4.848, 0.952], [4.685, 4.776, 9.334], [5.542, 7.758, 0.581], [10.291, 0.385, 8.206], [10.289, 6.183, 0.02], [3.64, 8.834, 10.146], [0.119, 7.306, 6.291], [1.227, 7.838, 10.433], [0.856, 9.331, 7.859], [8.612, 7.912, 6.665], [6.997, 3.34, 2.55], [8.21, 1.412, 9.356], [9.1, 10.473, 2.735], [2.631, 5.617, 5.317], [3.378, 5.417, 2.787], [9.531, 3.034, 7.95], [3.198, 6.313, 0.016], [0.24, 1.404, 3.925], [9.268, 4.621, 1.788], [7.559, 8.661, 1.856], [5.554, 7.715, 8.868], [9.694, 5.729, 7.945], [6.288, 6.441, 2.8], [6.698, 2.422, 0.088], [8.945, 8.218, 4.069], [3.719, 0.997, 3.559], [7.643, 10.072, 5.472], [6.656, 3.541, 8.132], [10.028, 9.327, 9.933], [0.676, 4.334, 9.024], [0.116, 4.162, 6.363], [9.101, 5.643, 5.427], [8.56, 4.279, 10.235], [4.732, 2.104, 9.123], [0.417, 4.054, 3.618]], "Si": [[4.043, 4.901, 10.832], [9.028, 8.872, 2.591], [1.238, 2.657, 3.897], [8.655, 3.319, 2.57], [6.922, 0.276, 6.274], [8.923, 5.371, 0.331], [5.032, 3.488, 8.418], [3.512, 8.791, 5.289], [8.842, 9.018, 5.475], [3.332, 1.682, 2.147], [6.756, 7.259, 1.519], [4.457, 0.544, 4.913], [2.599, 6.367, 3.879], [6.162, 2.258, 1.586], [10.57, 4.323, 7.877], [0.086, 10.176, 9.015], [5.283, 8.583, 10.233], [1.29, 0.708, 0.292], [4.479, 7.218, 7.74], [9.634, 6.647, 6.611], [9.122, 1.471, 8.026], [0.583, 8.877, 6.318], [2.687, 7.482, 9.988]]}}, "run_times": ["melt and quench on the learned potential PET-MAD-S 1.6 (with VASP's single points, to correct its pressure), 6 runs (99 to 102 atoms): 3,065 to 5,048 s each on 4 vCPUs (Intel Xeon).", "r²SCAN+rVV10 relaxation in VASP, 6 runs (99 to 102 atoms): 400 to 769 s each on 16 vCPUs (AMD EPYC).", "r²SCAN response to a field in VASP, 4 runs (99 to 102 atoms): 812 to 1,872 s each on 16 vCPUs (AMD EPYC, Intel Xeon).", "r²SCAN+rVV10 force constants in VASP, 4 runs (99 to 102 atoms): 610 to 1,129 s each on 16 vCPUs (AMD EPYC).", "r²SCAN+rVV10 elastic constants in VASP, 5 runs (99 to 102 atoms): 826 to 1,366 s each on 16 vCPUs (AMD EPYC, Intel Xeon).", "HSE06 levels in VASP, 4 runs (99 to 102 atoms): 158 to 233 s each on 16 vCPUs (AMD EPYC, Intel Xeon).", "r²SCAN optical spectrum in VASP, 4 runs (99 to 102 atoms): 458 to 784 s each on 16 vCPUs (AMD EPYC, Intel Xeon).", "r²SCAN response to a field in VASP (again, by damped steps, as the Born charges had missed their sum rule) (99 atoms): 1,349 s on 16 vCPUs (Intel Xeon).", "r²SCAN+rVV10 elastic constants in VASP, with no result: 1,420 s on 16 vCPUs (Intel Xeon)."]}